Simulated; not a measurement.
{"formula": "Ba3Ir2Ga3", "space_group": "Cmcm", "property": "Bader charges", "method": {"name": "r²SCAN, with Bader's analysis of the density", "program": "our DFT code", "known_error": "In our tests on over 100 crystals, our DFT code's and VASP's mean charges of an element differed by 0.01 e in the median, and by about 0.3 e at most, in perchlorates, where our DFT code's match a calculation with all the electrons."}, "notes": ["Sites are numbered by element in the order of the structure's list, and are given only where an element's atoms differ by 0.05 e or more.", "A Bader charge is not an oxidation state: in a salt it's usually smaller, and in an alloy it also counts how the atoms share the space.", "Our own script averages the atoms' charges, and gives any maximum of the density on a bond between two like atoms of a non-metal or metalloid to those atoms.", "Electrons between the atoms, as in an electride, count as an atom's unless the density has a maximum there.", "The values leave out spin–orbit coupling."], "structure": {"cell": {"a": 4.339, "b": 12.692, "c": 15.706}, "sites": [["Ba", "4c", 0, 0.1351, 0.25], ["Ba", "8f", 0, 0.4364, 0.1039], ["Ir", "8f", 0, 0.2699, 0.6091], ["Ga", "4c", 0, 0.8284, 0.25], ["Ga", "8f", 0, 0.1795, 0.0379]], "relaxed_in": "r²SCAN", "starting_structure": "a calculated one from the Alexandria database"}, "values": {"mean_charges_e": {"Ba": 1.13, "Ir": -1.51, "Ga": -0.13}, "charges_of_unlike_sites_e": {"Ba1": 1.1, "Ba2": 1.15, "Ga1": -0.46, "Ga2": 0.04}, "mean_basin_volumes_Å3": {"Ba": 29.1, "Ir": 29.4, "Ga": 23.4}}, "ground_state": {"method": "r²SCAN", "program": "our DFT code", "energy_above_hull_meV_per_atom": 39, "magnetic_order": "none"}, "run_times": {"this_property": ["Our DFT code, r²SCAN single point with Bader charges (16 atoms, 192 k-points): 25 s on 16 vCPUs (AMD EPYC)."]}}